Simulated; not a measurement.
{"formula": "Ni4GaGe3", "space_group": "Cm", "property": "relaxed structure and formation energy", "method": {"name": "r²SCAN", "program": "dft", "known_error": "On alloys and other crystals with few anions or none in our tests, it missed measured formation enthalpies by 0.05 eV per atom and volumes by 1.5% on average. Its competing phases and elements may have used any of our builds. Put on one zero, their energies agreed within 0.13 meV per atom in nine of ten, but about one magnetic run in fifty ended in another state."}, "notes": ["A learned potential took the relaxation's first steps, and DFT finished it. No distortion of lower symmetry was looked for, except any that an order of spins or orbitals brings, so the crystal may be unstable against one.", "The hull is built from a list of measured and predicted phases of these elements, in the same method. Most of those were relaxed by a learned potential and then loosely by DFT, which in a few left the potential's cell as it was.", "In our tests the cohesive energies of 22 transition metals missed by 0.4 eV per atom on average, and a compound carries its elements' errors in proportion.", "The states at the Fermi level are averaged over about 0.1 eV.", "A label such as Ni1 counts that element's sites, in the structure's order.", "The formation energy is relative to ferromagnetic fcc Ni, α-Ga and diamond Ge.", "The relaxed crystal is itself among the listed phases, one from the Materials Project."], "values": {"formation_energy_eV_per_atom": -0.273, "energy_above_hull_meV_per_atom": 26, "cohesive_energy_eV_per_atom": 4.41, "band_gap_eV": 0.0, "states_at_fermi_level_per_eV_per_atom": 0.44, "unenhanced_sommerfeld_coefficient_mJ_per_K2_per_mol_of_atoms": 1.04, "density_g_per_cm3": 8.21, "volume_Å3_per_atom": 13.2, "magnetic_order": "none", "dimensions_of_bonding": 3, "is_polar": true, "nearest_neighbours_Å": {"Ni–Ge": 2.37, "Ni–Ga": 2.4}, "neighbours": {"Ni1": "4 Ge (2 at 2.37 and 2 at 2.40 Å), 2 Ga at 2.40 Å and 4 Ni at 2.43 to 2.71 Å", "Ni2": "4 Ge (2 at 2.41, 1 at 2.46 and 1 at 2.48 Å), 4 Ni at 2.43 to 2.62 Å and 2 Ga at 2.44 Å", "Ni3": "6 Ge (1 at 2.42, 3 at 2.46 and 2 at 2.50 Å), 4 Ni (1 at 2.57, 2 at 2.59 and 1 at 2.65 Å) and 1 Ga at 2.84 Å", "Ni4": "5 Ge (4 at 2.43 to 2.48 and 1 at 2.85 Å), 2 Ga at 2.45 Å and 4 Ni (2 at 2.59, 1 at 2.62 and 1 at 2.71 Å)", "Ga": "7 Ni (6 at 2.40 to 2.45 and 1 at 2.84 Å) and 3 Ge (1 at 2.86, 1 at 2.96 and 1 at 2.99 Å)", "Ge1": "6 Ni at 2.40 to 2.48 Å, 2 Ge at 2.78 Å and 1 Ga at 2.96 Å", "Ge2": "7 Ni (6 at 2.37 to 2.46 and 1 at 2.85 Å) and 2 Ga at 2.86 and 2.99 Å", "Ge3": "6 Ni at 2.40 to 2.50 Å and 2 Ge at 2.78 Å"}, "shortest_distances_of_other_pairs_Å": {"Ga–Ga": 3.82}, "lowest_mixture_of_other_formulas": [{"formula": "NiGe", "space_group": "Pnma", "share_of_atoms": 0.583, "formation_energy_eV_per_atom": -0.263, "structure_is_from": "the Materials Project"}, {"formula": "Ni2Ga3", "space_group": "P-3m1", "share_of_atoms": 0.208, "formation_energy_eV_per_atom": -0.426, "structure_is_from": "the Materials Project"}, {"formula": "Ni3Ge2", "space_group": "Pnma", "share_of_atoms": 0.208, "formation_energy_eV_per_atom": -0.271, "structure_is_by_analogy": true}], "energy_above_that_mixture_meV_per_atom": 26}, "structure": {"cell": {"a": 11.599, "b": 3.822, "c": 4.865, "beta": 101.68}, "sites": [["Ni", "2a", 0, 0, 0], ["Ni", "2a", -0.0001, 0, 0.5012], ["Ni", "2a", 0.2036, 0, 0.8308], ["Ni", "2a", 0.7912, 0, 0.1696], ["Ga", "2a", 0.4253, 0, 0.206], ["Ge", "2a", 0.1851, 0, 0.3267], ["Ge", "2a", 0.5682, 0, 0.792], ["Ge", "2a", 0.8138, 0, 0.6768]], "relaxed_in": "r²SCAN", "before_relaxation": {"source": "a calculated one from the Alexandria database", "space_group": "Cm", "cell": {"a": 11.795, "b": 3.86, "c": 4.909, "beta": 101.24}, "sites": [["Ni", "2a", 0, 0, 0], ["Ni", "2a", 0.0005, 0, 0.5012], ["Ni", "2a", 0.2035, 0, 0.8309], ["Ni", "2a", 0.7919, 0, 0.1693], ["Ga", "2a", 0.4256, 0, 0.2078], ["Ge", "2a", 0.1844, 0, 0.3254], ["Ge", "2a", 0.568, 0, 0.7909], ["Ge", "2a", 0.8149, 0, 0.6771]]}}, "notes_on_the_results": {"notes": ["Another structure of this formula, one from the Materials Project in space group Pmc2_1, lies 5 meV per atom below the crystal. That structure has a formation energy of −0.278 eV per atom and 13.2 Å³ per atom, and is listed with 16 atoms in its primitive cell. On its own mesh of k-points, that structure's gap is zero in r²SCAN.", "No lower state came from starting with parallel spins."]}, "run_times": {"relaxation_and_ground_state": ["The learned potential PET-OMat, first guess at the structure, which DFT may not use (8 atoms): 9 s on 4 vCPUs (Intel Xeon).", "r²SCAN single point, 4 runs (8 atoms): from 14 s (324 k-points, light settings) to 26 s (324 k-points, spin-polarised, light settings) on 4 vCPUs (AMD EPYC), summing to 79 s.", "r²SCAN single point (8 atoms, 972 k-points): 13 s on 16 vCPUs (AMD EPYC).", "r²SCAN relaxation, 2 runs (8 atoms): 18 s (392 k-points, 6 steps) and 31 s (972 k-points, 5 steps) on 16 vCPUs (AMD EPYC).", "r²SCAN single point with band energies (8 atoms, 420 k-points, bands at 619 k-points): 21 s on 16 vCPUs (AMD EPYC).", "Together these used 28 vCPU-minutes."]}}